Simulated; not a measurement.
{"material": "amorphous Si₃₇Te₆₃", "family": "selector and phase-change alloys", "design": {"base": "Te", "second": "Si", "second_percent": 37, "third": null, "third_percent": 0, "fourth": null, "fourth_percent": 0}, "nominal_atomic_percent": {"Si": 37.0, "Te": 63.0}, "method": "One cell of this glass, which learned potentials quenched from the melt and DFT then relaxed. One cell's values scatter about the glass's. The melts were cooled under a load, which was chosen to bring six trial glasses near their measured densities. So fast a quench leaves more disorder than a real glass has, and the composition may really crystallise or unmix. VASP then calculated the cells in r²SCAN+rVV10 at one k-point, without spin. A cell counts as relaxed if no force is over 0.15 eV/Å. A learned potential proposes how the ions follow a strain or a field, and directions in which it slides are pinned. That can leave one cell's modulus a fifth too high. The moduli are Voigt's averages, an upper bound. Neighbours are counted within 0.4 Å of the sum of their covalent radii but not across four-membered rings, and their means are over the atoms. The mean bond length averages each kind of bond's median. The formation energy is from the elements' crystals and molecules, whose runs had their own cutoff and k-meshes, with no correction. The electrons' responses are plain r²SCAN's. The spectrum is of independent electrons on a finer mesh, with the empty bands raised by HSE06's shift. Tauc's line is fitted where α is 100,000 to 400,000 per cm. The index is at 1550 nm, from that spectrum alone. The index leaves out the defects' absorption, below the Tauc gap or under 0.25 eV in r²SCAN. A nearly gapless cell's index can be a fifth from the others'.", "check_against_measurements": {"summary": "Against measurements on chalcogenide films and glasses, this method's mean error, and its root-mean-square error in a change, were: density 3% low and 4% (32 cases, and 1 with no value); Young's modulus 14% low and 20% (32 cases); index 7% high and 11% (18 cases); dielectric constant κ 4% high and 24% (8 cases, and 2 with no value); Tauc gap 22% low and 29% (27 cases). Over amorphous materials of all sorts, they were 1% high and 2% for 50 bond lengths, and 1% high and 13% for 53 coordination numbers. Between like materials the Tauc gap did no better than predicting no change. There were too few cases to judge dielectric constant κ. No formation energy or thermal conductivity was compared.", "properties": {"density": {"bar": "met", "least_change_taken_as_resolved": "10%"}, "Young's modulus": {"bar": "missed, with an error in a change of 20%, against a bar of 13% and 44% for predicting no change", "least_change_taken_as_resolved": "22%"}, "refractive index": {"bar": "missed, with an error in a change of 11%, against a bar of 3.5% and 22% for predicting no change", "least_change_taken_as_resolved": "13%"}, "mean bond length": {"bar": "missed, with an error in a change of 2.7% among films, against a bar of 2% and 22% for predicting no change", "least_change_taken_as_resolved": "4%"}, "mean coordination number": {"bar": "missed, with an error in a change of 13% (15% among films), against a bar of 10% and 69% for predicting no change", "least_change_taken_as_resolved": "17%"}}, "failed": {"Tauc gap, between like materials": "an error in a change of 29%, against a bar of 9% and 24% for predicting no change"}}, "atoms_in_the_cell": {"Si": 37, "Te": 63}, "density_g_per_cm3": 4.34, "youngs_modulus_gpa": 17.726, "mean_coordination": 2.74, "mean_bond_length_angstrom": 2.527, "formation_energy_ev_per_atom": 0.043, "static_dielectric_constant": 11.033, "refractive_index": 3.054, "tauc_gap_ev": 0.999, "bulk_modulus_gpa": 14.778, "shear_modulus_gpa": 6.817, "electronic_dielectric_constant": 8.637, "hse06_gap_between_levels_at_gamma_ev": 1.004, "failures": [], "structure_from_the_learned_potential": {"cubic_cell_side_angstrom": 15.192, "positions_angstrom": {"Si": [[6.48, 13.935, 14.492], [3.876, 2.348, 7.016], [14.799, 4.125, 2.773], [12.02, 11.319, 11.948], [1.962, 7.735, 13.78], [6.827, 15.15, 7.311], [3.12, 2.803, 1.464], [14.908, 13.875, 12.307], [9.211, 12.747, 11.814], [4.252, 2.123, 3.368], [9.821, 8.863, 7.444], [5.91, 0.613, 0.601], [14.839, 11.922, 3.624], [3.966, 7.52, 12.547], [13.318, 14.781, 10.811], [9.172, 9.209, 9.735], [3.209, 10.575, 3.551], [12.078, 13.116, 2.871], [13.712, 4.245, 13.534], [8.873, 14.074, 4.287], [1.556, 14.555, 8.816], [11.064, 6.841, 7.389], [4.398, 5.67, 9.107], [10.67, 5.478, 14.304], [1.669, 5.789, 15.092], [8.893, 14.773, 1.999], [7.917, 5.507, 9.38], [4.42, 10.546, 0.021], [4.882, 4.108, 10.808], [9.367, 7.467, 3.679], [13.27, 4.639, 5.451], [12.729, 3.604, 11.518], [13.071, 9.569, 8.572], [11.445, 6.099, 5.245], [3.438, 0.889, 8.825], [13.72, 6.55, 14.001], [1.111, 11.061, 6.891]], "Te": [[5.734, 8.843, 13.861], [0.695, 2.118, 1.778], [7.875, 11.358, 10.16], [3.503, 5.284, 1.631], [11.666, 9.051, 10.774], [1.919, 13.44, 6.51], [9.357, 5.03, 4.297], [4.269, 12.79, 14.038], [11.335, 15.047, 1.444], [14.729, 6.386, 1.21], [7.946, 7.434, 11.069], [7.268, 3.352, 10.553], [10.117, 0.745, 5.529], [15.125, 7.742, 12.271], [6.362, 2.332, 6.49], [5.285, 14.323, 9.114], [11.372, 13.095, 10.204], [6.918, 13.224, 5.656], [8.149, 8.872, 5.488], [14.346, 11.372, 12.755], [13.728, 13.958, 4.582], [1.039, 3.905, 13.505], [14.814, 9.97, 5.221], [7.999, 12.676, 0.839], [9.242, 0.251, 8.098], [10.092, 4.709, 8.376], [11.848, 8.017, 3.666], [15.052, 0.095, 14.224], [11.651, 1.325, 11.572], [4.777, 5.194, 13.09], [14.521, 3.925, 9.778], [0.077, 10.711, 9.222], [3.205, 2.215, 10.956], [3.583, 10.321, 6.163], [1.964, 12.617, 2.855], [2.72, 4.556, 7.569], [11.444, 10.759, 7.065], [13.35, 3.011, 7.382], [10.718, 5.148, 11.751], [5.427, 10.818, 2.4], [13.514, 7.175, 8.01], [11.635, 7.784, 14.652], [10.287, 11.556, 13.749], [14.265, 14.997, 8.488], [11.988, 3.524, 0.05], [12.742, 2.966, 3.637], [0.321, 5.552, 4.718], [8.349, 5.509, 0.191], [8.195, 7.949, 1.453], [2.334, 8.329, 2.916], [2.445, 1.632, 5.087], [10.105, 11.905, 3.866], [13.413, 11.374, 1.628], [3.421, 7.621, 5.511], [1.97, 13.473, 11.034], [4.058, 1.769, 14.561], [3.505, 7.867, 10.066], [7.789, 14.727, 12.41], [6.319, 6.145, 7.556], [8.106, 1.784, 1.068], [1.918, 9.894, 0.007], [5.123, 14.987, 2.837], [5.622, 4.122, 3.815]]}}, "structure_relaxed_by_dft": {"cubic_cell_side_angstrom": 15.145, "positions_angstrom": {"Si": [[6.636, 14.002, 14.59], [3.834, 2.154, 7.0], [14.828, 4.148, 2.707], [11.865, 11.18, 11.972], [1.796, 7.94, 13.679], [6.891, 15.107, 7.379], [3.216, 2.974, 1.409], [14.981, 13.745, 12.283], [9.117, 12.708, 11.716], [4.26, 2.251, 3.357], [9.688, 8.782, 7.317], [6.186, 0.784, 0.708], [15.093, 11.728, 4.025], [3.682, 7.661, 12.263], [13.354, 14.638, 10.826], [9.038, 9.182, 9.615], [3.39, 10.6, 3.331], [12.269, 12.921, 3.046], [13.614, 4.305, 13.442], [9.021, 14.024, 4.367], [1.668, 14.3, 8.893], [10.938, 6.774, 7.318], [4.155, 5.63, 8.973], [10.504, 5.266, 14.257], [1.591, 5.976, 14.997], [9.178, 14.732, 2.083], [7.74, 5.5, 9.292], [4.332, 10.681, 14.84], [4.667, 4.15, 10.74], [9.253, 7.276, 3.616], [13.266, 4.656, 5.44], [12.659, 3.564, 11.456], [12.867, 9.564, 8.564], [11.371, 6.008, 5.191], [3.452, 0.767, 8.896], [13.488, 6.59, 13.939], [1.613, 10.643, 7.494]], "Te": [[5.451, 9.351, 13.0], [0.78, 2.216, 1.576], [7.83, 11.422, 9.919], [3.42, 5.48, 1.615], [11.453, 8.939, 10.683], [2.094, 13.125, 6.717], [9.312, 4.843, 4.259], [4.3, 13.128, 14.163], [11.639, 14.813, 1.492], [14.56, 6.439, 1.154], [7.804, 7.42, 10.98], [7.045, 3.373, 10.495], [10.287, 0.655, 5.69], [14.784, 8.053, 12.347], [6.305, 2.226, 6.441], [5.399, 14.294, 9.237], [11.361, 12.961, 10.211], [7.044, 13.187, 5.703], [8.001, 8.736, 5.376], [13.728, 11.857, 13.466], [13.819, 13.747, 4.866], [0.979, 4.11, 13.334], [15.111, 9.828, 5.643], [8.017, 12.699, 1.078], [9.284, 0.29, 8.236], [9.91, 4.664, 8.294], [11.725, 7.876, 3.553], [0.278, 0.334, 13.883], [11.693, 1.236, 11.584], [4.61, 5.413, 12.939], [14.46, 3.994, 9.753], [14.727, 10.871, 9.511], [3.067, 2.189, 10.952], [3.988, 10.276, 5.794], [2.085, 12.689, 2.971], [2.667, 4.387, 7.352], [11.316, 10.657, 6.926], [13.421, 3.005, 7.356], [10.51, 4.934, 11.707], [5.473, 10.397, 1.939], [13.356, 7.155, 7.985], [11.308, 7.649, 14.582], [9.869, 11.172, 13.534], [14.414, 15.1, 8.611], [11.992, 3.44, 0.059], [12.826, 2.94, 3.62], [0.337, 5.6, 4.656], [8.197, 5.219, 0.215], [7.965, 7.667, 1.42], [2.163, 8.477, 2.803], [2.417, 1.535, 5.008], [10.146, 11.799, 3.837], [13.619, 11.038, 2.064], [3.64, 7.592, 5.08], [1.917, 12.923, 11.001], [4.499, 2.098, 14.549], [3.019, 7.751, 9.805], [7.942, 14.784, 12.493], [6.133, 6.121, 7.479], [8.434, 1.837, 1.222], [1.831, 10.159, 14.96], [5.232, 15.112, 2.866], [5.626, 4.246, 3.745]]}}, "run_times": ["melt and quench on a learned NEP in LAMMPS, and an anneal on PET-MAD-S 1.6, 6 runs (100 atoms): 1,344 to 1,421 s each on 4 vCPUs (AMD EPYC).", "r²SCAN+rVV10 relaxation in VASP, 6 runs (100 atoms): 491 to 1,530 s each on 16 vCPUs (AMD EPYC, Intel Xeon).", "r²SCAN response to a field in VASP, 3 runs (100 atoms): 1,683 to 3,640 s each on 16 vCPUs (AMD EPYC, Intel Xeon).", "r²SCAN+rVV10 force constants in VASP, 3 runs (100 atoms): 567 to 1,135 s each on 16 vCPUs (AMD EPYC, Intel Xeon).", "r²SCAN+rVV10 elastic constants in VASP, 6 runs (100 atoms): 913 to 1,885 s each on 16 vCPUs (AMD EPYC, Intel Xeon).", "HSE06 levels in VASP, 4 runs (100 atoms): 174 to 1,545 s each on 16 vCPUs (AMD EPYC, Intel Xeon).", "r²SCAN optical spectrum in VASP, 4 runs (100 atoms): 487 to 1,063 s each on 16 vCPUs (AMD EPYC).", "r²SCAN response to a field in VASP, with no result: 118 s on 16 vCPUs (AMD EPYC)."]}